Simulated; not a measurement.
{"formula": "Nb3Rh", "space_group": "Pm-3n", "property": "Bader charges", "method": {"name": "r²SCAN, with Bader's analysis of the density", "program": "our DFT code", "known_error": "In our tests on over 100 crystals, our DFT code's and VASP's mean charges of an element differed by 0.01 e in the median, and by about 0.3 e at most, in perchlorates, where our DFT code's match a calculation with all the electrons."}, "notes": ["A Bader charge is not an oxidation state: in a salt it's usually smaller, and in an alloy it also counts how the atoms share the space.", "Our own script averages the atoms' charges, and gives any maximum of the density on a bond between two like atoms of a non-metal or metalloid to those atoms.", "Electrons between the atoms, as in an electride, count as an atom's unless the density has a maximum there."], "values": {"mean_charges_e": {"Nb": 0.61, "Rh": -1.82}, "mean_basin_volumes_Å3": {"Nb": 15.6, "Rh": 21.4}}, "structure": {"cell": {"a": 5.149}, "sites": [["Nb", "6c", 0.25, 0, 0.5], ["Rh", "2a", 0, 0, 0]], "relaxed_in": "r²SCAN", "starting_structure": "a measured one from the Crystallography Open Database"}, "ground_state": {"method": "r²SCAN", "program": "our DFT code", "energy_above_hull_meV_per_atom": 0, "magnetic_order": "none"}, "run_times": {"this_property": ["Our DFT code, r²SCAN single point with Bader charges (8 atoms, 686 k-points): 11 s on 4 vCPUs (AMD EPYC)."]}}